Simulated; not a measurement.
{"fragment": "N", "formula": "N", "covered_by": "acac*, 3 in the cell, or 1.9 a nm²", "abbreviations": {"acac": "acetylacetonate, C5H7O2"}, "face": "Rh(111)", "about": "Part of a network of reactions for the thermal atomic layer deposition of Rh on itself. The slab was cut from the crystal at rev-vdW-DF2's lattice (a = 3.811 Å), and is 6.6 Å thick, with its lowest 50% of atoms held. In rev-vdW-DF2's tests of this slab with Cl, CO and an adatom, a finer k-mesh than the energies' moved an energy of adsorption by up to 0.01 eV (0.6%), a wider cell (where the site was the same) by 0.04 eV (2.1%), and more held layers by 0.06 eV (3.0%), where the percentages are of those energies' mean size. The clean slab has no moment in rev-vdW-DF2, but r²SCAN+rVV10 has a magnetic state that is 3 meV an atom lower, which isn't used.", "method": "Plane-wave PAW DFT in our DFT code. rev-vdW-DF2 made the structures and vibrations, from starts that learned potentials proposed, and r²SCAN+rVV10, optB88-vdW and RPBE are single points on those structures. optB88-vdW is close kin to rev-vdW-DF2, so their agreement shows little. RPBE has no dispersion, so it binds large fragments too weakly, to the slab and to each other. A star marks what is adsorbed. Energies are electronic, with no zero-point energy unless they say so. PET-MAD ran with D3 dispersion. The slab is Rh100, with its lowest 50 atoms held, in a cell of 1.57 nm² by 25 Å, with a dipole correction. Its k-mesh is 2×2 shifted for structures and 3×3 for energies, which are extrapolated from a Gaussian smearing of 0.2 eV. Each energy had a search for lower electronic states. rev-vdW-DF2's also tested for a magnet, and the other methods have spin only where it found one. In a bond or a structure the slab's atoms are marked (s) and the layer's (l), and z is from the slab's highest atom under the layer alone. Atoms count as bonded within 1.22 times the sum of their covalent radii plus 0.1 Å, and hollows of different stacking aren't told apart. Wavenumbers are with the slab held still, so by the reduced mass the stretch of a bond to one of its atoms is too low, by up to about half where that atom is much the lighter. The layer is held still too, so the stretch of a heavy atom's bond to one of its light atoms can be several times too low. The layer's copies are spectators, and whatever the equation names is added to them. Every structure has that same count, which stay whole on the slab but are arranged anew, and its energy is taken against the layer alone, as its own search arranged it, which needn't be the lowest way. What is added can squeeze the spectators into the rest of a small cell, which can cost more than on a wide face at this coverage. Only a metal atom that is added, bare or in a complex, may bond to spectators, and not if one of its ligands is their like. Any other bond to one counts as another species, and so as another step. Whether such a layer would form, or last at a process's temperature, isn't tested here.", "the_layer_alone_in_rev-vdW-DF2": {"copies_by_their_bonds": {"C to 1 Rh (×3); O to 1 Rh; O to 2 Rh": 3}}, "known_errors": ["Against 9 binding energies of H, O and small molecules on Ru, Rh and Ir, derived from measurements, the mean absolute error was 0.33 eV (29% of the mean size) in rev-vdW-DF2, 0.49 (43%) in r²SCAN+rVV10, 0.33 (29%) in optB88-vdW and 0.29 (25%) in RPBE. In rev-vdW-DF2, all of them were too strong. RPBE's error is mostly that of NH₃ and two alkanes, which it binds too weakly or not at all. In rev-vdW-DF2, 7 differences between them of over 0.2 eV (0.61 on average) were 25% off, and 100% had the right sign. So rev-vdW-DF2 missed our pass mark (0.2 eV and 25%, with differences under 50% off and 85% right in sign). Trends between faces are barely tested. No measured case had a halogen, a precursor or a large ligand, or was on Mo or a compound.", "That check is of clean faces. Among spectators only two values were checked, water's binding among O on Ru and CO's barrier to burning among O on Rh (with 0.44 of a layer, against the measured 0.5), and the mean absolute error was 0.18 eV (20% of the mean size) in rev-vdW-DF2, 0.33 (37%) in r²SCAN+rVV10, 0.18 (21%) in optB88-vdW and 0.27 (30%) in RPBE. These are too few for a pass.", "A lower arrangement may exist. A fragment that is no step's reactant has seldom had such a start.", "Of 161 random states and tops on covered faces, a search twice as long from another seed found one lower by over 0.1 eV for 29 (18%), by 1.12 eV at most, and only a higher one for 25. It found one for 1 of the 2 that had none.", "In 14 random cases with no spin in the narrower cells, VASP's r²SCAN+rVV10 gave the saddles' heights over their two ends within 0.008 eV of this program's on average (1.0% of their mean size), and 0.04 eV at worst."], "search": "The learned potential PET-MAD relaxed 73 starts, and then 32 changes to the lowest. Some were set aside, as a spectator broke up (10 starts); it bonded to a spectator (1 start). Another learned potential relaxed the lowest again. DFT relaxed 4 of the proposed structures.", "reaction": "NH3(g) → N* + 1.5 H2(g)", "its_energy_eV": {"covered": {"rev-vdW-DF2": 0.34, "r²SCAN+rVV10": 0.35, "optB88-vdW": 0.35, "RPBE": 0.82, "range": "0.48 eV, 103% of their mean size (0.01 eV without RPBE)", "signs": "agree"}, "clean": {"rev-vdW-DF2": 0.35, "r²SCAN+rVV10": 0.34, "optB88-vdW": 0.36, "RPBE": 0.77}}, "rise_from_the_clean_face_eV": {"rev-vdW-DF2": -0.01, "r²SCAN+rVV10": 0.0, "optB88-vdW": -0.02, "RPBE": 0.05, "range": "0.07 eV, of values near zero (0.02 eV without RPBE)", "signs": "too near zero to tell"}, "in_rev-vdW-DF2": {"bonded": "N to 3 Rh", "bonded_on_the_clean_face": "N to 3 Rh", "bonds_to_the_slab_Å": {"N1–Rh(s)": [1.9, 1.9, 1.9]}, "bader_charge_e": -0.7, "work_function_eV": {"the_layer_alone": 4.37, "with_it": 4.4}, "wavenumbers_cm-1": "460 477 532", "to_the_nearest_spectators_Å": ["N1–H(l) 2.95", "N1–C(l) 3.32", "N1–O(l) 3.83"], "structure_Å": "N1 0.00 0.00 0.89; Rh(s) -1.40 -0.77 -0.14; Rh(s) 1.37 -0.82 -0.12; Rh(s) 0.01 1.61 -0.12; H(l) 2.39 -0.41 2.58; C(l) -2.49 1.04 2.83; O(l) -1.48 -3.46 1.56"}, "notes": ["Some of the clean face's values are from a cell of another width."], "run_times": ["a search for a fragment's layers with the learned potential PET-MAD (226 atoms): 5,466 s on 16 vCPUs (AMD EPYC).", "anneals by molecular dynamics, and relaxations with a learned potential, and not DFT (142 atoms): 129 s on one shared H100.", "relaxations with a learned potential, and not DFT, 2 runs (142 to 143 atoms): 2 s each on one shared H100.", "rev-vdW-DF2 relaxation of a slab in our DFT code, 8 runs (142 to 143 atoms): 173 to 363 s each on 16 vCPUs (AMD EPYC, Intel Xeon).", "a run of our DFT code that needed more memory (142 atoms): 953 s on 16 vCPUs (AMD EPYC).", "rev-vdW-DF2 single point on a slab in our DFT code, with a search for lower electronic states (142 atoms): 484 s on 32 vCPUs (AMD EPYC).", "a search for a fragment's poses with the learned potential PET-MAD (101 atoms): 103 s on 16 vCPUs (Intel Xeon).", "a search for a fragment's poses among spectators with the learned potential PET-MAD (143 atoms): 561 s on 16 vCPUs (AMD EPYC).", "rev-vdW-DF2 single point on a slab in our DFT code, with a search for lower electronic states, 3 runs (142 to 143 atoms): 87 to 1,288 s each on 16 vCPUs (AMD EPYC).", "r²SCAN+rVV10 single point on a slab in our DFT code, with a search for lower electronic states, 2 runs (142 to 143 atoms): 516 to 856 s each on 16 vCPUs (AMD EPYC, Intel Xeon).", "optB88-vdW single point on a slab in our DFT code, with a search for lower electronic states, 2 runs (142 to 143 atoms): 153 to 173 s each on 16 vCPUs (AMD EPYC).", "RPBE single point on a slab in our DFT code, with a search for lower electronic states, 2 runs (142 to 143 atoms): 106 to 143 s each on 16 vCPUs (AMD EPYC).", "rev-vdW-DF2 force constants of an adsorbate by finite differences in our DFT code (143 atoms): 205 s on 16 vCPUs (AMD EPYC)."]}